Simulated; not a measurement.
{"formula": "LaRu3Si2", "space_group": "P6/mmm", "property": "plasma frequency and Fermi velocity", "method": {"name": "r²SCAN", "program": "The DFT code and BoltzTraP2 26.3.1", "known_error": "In our tests on 28 metals, its plasma frequencies missed the measured ones by 13% in the median and were mostly too high, most of all in the magnets Fe and FeSn, at 1.7 and 2.6 times the measured."}, "notes": ["BoltzTraP2 interpolated the bands from 176 irreducible k-points. The sums over the Fermi surface are at 300 K, without spin–orbit coupling. The plasma frequency is Drude's, unscreened. All electrons are taken to have one mean free path λ, which isn't calculated. Correlations that make electrons heavier are left out."], "structure": {"cell": {"a": 5.937, "c": 3.277}, "sites": [["La", "1a", 0, 0, 0], ["Ru", "3g", 0.5, 0, 0.5], ["Si", "2c", "1/3", "2/3", 0]], "relaxed_in": "r²SCAN", "starting_structure": "a calculated one from the Alexandria database"}, "values": {"plasma_frequency_eV": 2.43, "rms_fermi_velocity_1e5_m_per_s": 3.81, "resistivity_times_mean_free_path_1e-16_ohm_m2": 34.2, "lowest_plasma_frequency_eV": 1.9, "highest_plasma_frequency_eV": 3.25, "resistivity_times_mean_free_path_along_best_axis_1e-16_ohm_m2": 20.4, "resistivity_times_mean_free_path_along_worst_axis_1e-16_ohm_m2": 51.6}, "ground_state": {"method": "r²SCAN", "program": "dft", "energy_above_hull_meV_per_atom": 94, "magnetic_order": "none"}, "notes_on_the_results": {"notes": ["The plasma frequency is 1.90 eV in the ab plane and 3.25 along c, with a root mean square of 2.43. On their own k-mesh, these sums have 0.26 states per eV and atom at the Fermi level.", "The resistivity times λ is 51.6 × 10⁻¹⁶ Ω m² in the ab plane and 20.4 along c, with a harmonic mean of 34.2.", "The remaining notes are on the crystal's structure and ground state.", "The crystal's relaxation began in space group P6_3/mcm with 12 atoms in the primitive cell, and ended within 0.03 Å of the higher symmetry of space group P6/mmm."]}, "run_times": {"this_property": ["r²SCAN single point with band energies, 3 runs (6 atoms, 588 k-points): from 11 s (bands at 80 k-points) to 22 s (bands at 320 k-points) on 4 vCPUs (Intel Xeon), summing to 48 s.", "BoltzTraP2, band interpolation and Boltzmann transport, 2 runs (6 atoms, 5 bands): 4 s (80 irreducible k-points) and 4 s (176 irreducible k-points) on 4 vCPUs (Intel Xeon).", "Together these used 3.7 vCPU-minutes."]}}